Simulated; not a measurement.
{"formula": "ScZr3Zn4", "space_group": "P4/mmm", "property": "electric field gradients and quadrupole couplings", "method": {"name": "r²SCAN", "program": "dft", "known_error": "In our tests on 74 crystals, 83 quadrupole couplings of various elements lay typically 10% from the measured ones, and within 25% four times in five, though small ones can be far off."}, "notes": ["The gradients are for atoms at rest. Vzz is the tensor's principal value of largest size. A coupling is the size of eQVzz/h, for the isotope's tabulated quadrupole moment Q (Stone, IAEA, INDC(NDS)-0833, 2021). A site's number counts its element's sites in the structure's order."], "caution": "Some of these results are doubtful; see the notes after them.", "structure": {"cell": {"a": 3.313, "c": 13.377}, "sites": [["Sc", "1a", 0, 0, 0], ["Zr", "1b", 0, 0, 0.5], ["Zr", "2g", 0, 0, 0.2501], ["Zn", "2h", 0.5, 0.5, 0.1225], ["Zn", "2h", 0.5, 0.5, 0.3752]], "relaxed_in": "r²SCAN", "starting_structure": "a calculated one from the Alexandria database"}, "values": {"sites": {"Sc": {"Vzz_1e21_V_per_m2": -1.13, "asymmetry": 0.0, "Vzz_axis": "along c", "isotope": "45Sc", "quadrupole_coupling_size_MHz": 6.0, "highest_NQR_line_MHz": 1.28}, "Zr1": {"Vzz_1e21_V_per_m2": 0.01}, "Zr2": {"Vzz_1e21_V_per_m2": 0.84, "asymmetry": 0.0, "isotope": "91Zr", "quadrupole_coupling_size_MHz": 3.56, "highest_NQR_line_MHz": 1.07}, "Zn1": {"Vzz_1e21_V_per_m2": -0.38, "asymmetry": 0.0, "isotope": "67Zn", "quadrupole_coupling_size_MHz": 1.12, "highest_NQR_line_MHz": 0.336}, "Zn2": {"Vzz_1e21_V_per_m2": -0.03}}}, "ground_state": {"method": "r²SCAN", "program": "dft", "energy_above_hull_meV_per_atom": 6, "magnetic_order": "none"}, "notes_on_the_results": {"notes": ["At Zr1, Zr2, Zn1 and Zn2, a coarser mesh of k-points may change the gradient by up to a quarter, or by 0.04 × 10²¹ V/m² where it is small.", "At Zr1 the asymmetry comes out as 0.00, and 91Zr's coupling and highest NQR line as 0.042 and 0.013 MHz. Only Vzz is given as a value, and it shows only that the gradient is near zero, since in a metal so small a one may be mostly the k-mesh's noise.", "At Zn2 the asymmetry comes out as 0.00, and 67Zn's coupling and highest NQR line as 0.088 and 0.026 MHz. Only Vzz is given as a value, and it shows only that the gradient is near zero, since in a metal so small a one may be mostly the k-mesh's noise."]}, "run_times": {"this_property": ["r²SCAN single point with electric field gradients (8 atoms, 2,592 k-points): 17 s on 16 vCPUs (AMD EPYC).", "r²SCAN single point with electric field gradients (8 atoms, 1,350 k-points): 46 s on 4 vCPUs (AMD EPYC).", "Together these used 7.6 vCPU-minutes."]}}